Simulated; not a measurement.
{"formula": "Y3GeN", "space_group": "Cmcm", "property": "relaxed structure and formation energy", "method": {"name": "r²SCAN", "program": "dft", "known_error": "On compounds other than oxides and halides in our tests, it missed measured formation enthalpies by 0.06 eV per atom and volumes by 1.6% on average. Its competing phases and elements may have used any of our builds. Put on one zero, their energies agreed within 0.13 meV per atom in nine of ten, but about one magnetic run in fifty ended in another state."}, "notes": ["A learned potential took the relaxation's first steps, and DFT finished it. No distortion of lower symmetry was looked for, except any that an order of spins or orbitals brings, so the crystal may be unstable against one.", "In our tests the cohesive energies of 22 transition metals missed by 0.4 eV per atom on average, and a compound carries its elements' errors in proportion.", "The states at the Fermi level are averaged over about 0.1 eV.", "A label such as Y1 counts that element's sites, in the structure's order.", "The formation energy is relative to hcp Y (ferromagnetic in r²SCAN, unlike the real metal; the moments lower that metal by about 40 meV per Y atom), diamond Ge and N₂ molecules.", "Our list of phases has no other structure of this formula, so none was compared."], "structure": {"cell": {"a": 3.685, "b": 12.264, "c": 9.323}, "sites": [["Y", "4c", 0, 0.056, 0.25], ["Y", "8f", 0, 0.3731, 0.0518], ["Ge", "4c", 0, 0.7461, 0.25], ["N", "4a", 0, 0, 0]], "relaxed_in": "r²SCAN", "before_relaxation": {"source": "a calculated one from the Alexandria database", "space_group": "Cmcm", "cell": {"a": 3.702, "b": 12.3, "c": 9.368}, "sites": [["Y", "4c", 0, 0.0562, 0.25], ["Y", "8f", 0, 0.3736, 0.0527], ["Ge", "4c", 0, 0.7458, 0.25], ["N", "4a", 0, 0, 0]]}}, "values": {"formation_energy_eV_per_atom": -1.197, "energy_above_hull_meV_per_atom": 81, "cohesive_energy_eV_per_atom": 5.4, "band_gap_eV": 0.0, "states_at_fermi_level_per_eV_per_atom": 0.54, "unenhanced_sommerfeld_coefficient_mJ_per_K2_per_mol_of_atoms": 1.27, "density_g_per_cm3": 5.57, "volume_Å3_per_atom": 21.07, "magnetic_order": "antiferromagnetic", "kind_of_order_is_decided_in_this_method": true, "net_moment_μB_per_formula_unit": 0.0, "dimensions_of_bonding": 3, "is_polar": false, "nearest_neighbours_Å": {"Y–N": 2.43, "Y–Ge": 2.97}, "neighbours": {"Y1": "2 N at 2.43 Å (147° apart), 2 Ge at 2.97 Å and 10 Y (4 at 3.44, 4 at 3.47 and 2 at 3.69 Å)", "Y2": "2 N at 2.46 Å (97° apart), 3 Ge (2 at 3.04 and 1 at 3.17 Å) and 10 Y at 3.26 to 3.69 Å", "Ge": "8 Y (2 at 2.97, 4 at 3.04 and 2 at 3.17 Å) [1 more Y at 3.80 Å]", "N": "6 Y (2 at 2.43 and 4 at 2.46 Å) [NY₆ octahedron, angles 83 to 97°]"}, "shortest_distances_of_other_pairs_Å": {"Ge–Ge": 3.69}, "lowest_mixture_of_other_formulas": [{"formula": "Y5Ge3", "space_group": "P6_3/mcm", "share_of_atoms": 0.533, "formation_energy_eV_per_atom": -0.927, "structure_is_from": "the Materials Project"}, {"formula": "YN", "space_group": "Fm-3m", "share_of_atoms": 0.4, "formation_energy_eV_per_atom": -1.959, "structure_is_from": "the Materials Project"}, {"formula": "Y", "share_of_atoms": 0.067}], "energy_above_that_mixture_meV_per_atom": 81}, "notes_on_the_results": {"notes": ["The hull is built from a list of measured and predicted phases of these elements, in the same method. Most of those were relaxed by a learned potential and then loosely by DFT, which in a few left the potential's cell as it was. Unlike the crystal, the competing phases and elements weren't searched for opposed orders of spins that no one atom holds, which could lower some of them.", "Each spin is spread over several atoms or lies between them. The spin density's absolute value adds up to 1.31 μB per formula unit, and the moments within atomic spheres, without their signs, to 0.31. The state that counts as parallel spins has a net moment of 1.10 μB per formula unit. DFT often gives a metal weak moments that the real one lacks, so this one's may not be real."]}, "run_times": {"relaxation_and_ground_state": ["The learned potential PET-MAD, first guess at the structure, which DFT may not use (10 atoms): 14 s on 4 vCPUs (AMD EPYC).", "r²SCAN single point, 19 runs: from 12 s (10 atoms, 160 k-points, light settings) to 3.6 min (20 atoms, 216 k-points, spin-polarised) on 4 vCPUs, summing to 27 min.", "r²SCAN single point (10 atoms, 432 k-points, spin-polarised): 31 s on 16 vCPUs (AMD EPYC).", "r²SCAN relaxation, 4 runs: from 10 s (10 atoms, 180 k-points, 6 steps) to 42 s (10 atoms, 432 k-points, spin-polarised, 5 steps) on 16 vCPUs, summing to 1.9 min.", "r²SCAN single point with band energies (20 atoms, 216 k-points, bands at 117 k-points, spin-polarised): 2.0 min on 16 vCPUs (Intel Xeon).", "Together these used 3.0 vCPU-hours."]}}